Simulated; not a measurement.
{"formula": "CuGaI3Br", "space_group": "P1", "property": "lattice thermal conductivity", "of": {"temperature_K": 300}, "method": {"name": "the phonons' Boltzmann equation with three-phonon, four-phonon and isotope scattering, and wave-like tunnelling between branches, on forces from r²SCAN+rVV10", "program": "The DFT code, phono3py 4.13 and FourPhonon 1.3, with our own scripts for the force constants", "known_error": "In our test of r²SCAN near 300 K on 44 crystals that are bonded in three dimensions, it lay typically 13% above single crystals' measured values and 50% above polycrystals', and one in ten was off by a factor of 2."}, "notes": ["I and Br are ordered here on sites with like surroundings, over which a real sample may mix them at random. The conductivity is the ordered model's. Scattering by disorder is left out, so the disordered alloy's may be several times lower, above all where it mixes unlike masses.", "The conductivity is a mean over directions, for the perfect lattice as it is at 0 K, whether or not that survives to this temperature.", "The force constants were fitted to the forces in 296 randomly displaced supercells, with Born charges found by perturbation theory with r²SCAN.", "The strongest bonds set the cubic forces' share, which says little of a loosely held atom.", "The carriers' medians are weighted by the heat that each mode carries, and that of the free path needn't be the product of the other two. These medians follow whichever modes still carry the heat, so more scattering can raise them.", "Branches are counted from the lowest at each wavevector.", "The phonons' mesh has 1,859 wavevectors, and a listed mode's share of the heat is that of all its equivalent wavevectors together. The modes nearest Γ also stand for the longer waves that the mesh misses, so their shares, and those of the lowest frequencies, depend on the mesh. The four-phonon rates are sampled at random, so the lifetime and share of a mode that is scattered mostly that way can be far off.", "Tunnelling between branches is in the conductivity, and is left out of the shares of the heat and of the medians.", "An element's sites are numbered in the order in which the structure lists them.", "Wavevectors q are in the reciprocal axes of the conventional cell.", "The values leave out spin–orbit coupling.", "The remaining notes are on the crystal's structure and ground state.", "r²SCAN binds monovalent Cu in halides too weakly against divalent Cu and the metal, by 0.3 to 0.5 eV for each Cu atom in our tests against measurement. So it makes the real CuCl, CuBr and CuI unstable, and halides with less Cu too stable.", "r²SCAN+rVV10 puts Cu's and Ag's filled d levels too high, so such a compound's gap is typically 1 to 2 eV too narrow, and can close.", "With spin–orbit coupling a gap in r²SCAN+rVV10 is usually too narrow, so it needn't be nearer the real one than the gap without."], "values": {"conductivity_W_per_m_K": 0.83, "conductivity_by_axis_W_per_m_K": {"a": 0.7, "b": 0.62, "c": 0.99}, "principal_conductivities_W_per_m_K": [0.6, 0.7, 1.2], "isotopically_pure_conductivity_W_per_m_K": 0.83, "conductivity_in_100_nm_grains_W_per_m_K": 0.67, "conductivity_by_axis_within_one_100_nm_grain_W_per_m_K": {"a": 0.57, "b": 0.5, "c": 0.8}, "frequency_below_which_heat_is_carried_in_100_nm_grains_cm-1": {"50%": 27, "90%": 57}, "percent_of_heat_by_the_lowest_three_branches_in_100_nm_grains": 80, "lattice_thermal_diffusivity_mm2_per_s": 0.7, "isochoric_heat_capacity_MJ_per_m3_K": 1.19, "heat_carriers": {"median_free_path_nm": 16, "median_speed_km_per_s": 1.3, "median_lifetime_ps": 11, "percent_of_heat_capacity_that_carries_half_the_heat": 1.7}, "frequency_below_which_heat_is_carried_cm-1": {"50%": 24, "90%": 52}, "percent_of_heat_by_frequency_cm-1": {"0 to 10": 11, "10 to 20": 26, "20 to 30": 30, "30 to 40": 15, "40 to 50": 7, "50 to 60": 4, "60 to 70": 3, "over 70": 4}, "percent_of_heat_by_branch": {"1": 33, "2": 28, "3": 23, "4": 4, "5": 2, "6": 2, "7 to 18": 8}, "modes_that_carry_the_most_heat": [{"branch": 3, "at": "q = (0, 0, 1/11)", "equivalent_wavevectors": 2, "frequency_cm-1": 13, "speed_km_per_s": 2.4, "lifetime_ps": 49, "percent_of_heat": 1.4}, {"branch": 1, "at": "q = (0, 1/13, 0)", "equivalent_wavevectors": 2, "frequency_cm-1": 5, "speed_km_per_s": 1.8, "lifetime_ps": 87, "percent_of_heat": 1.4}, {"branch": 1, "at": "q = (1/13, 0, 0)", "equivalent_wavevectors": 2, "frequency_cm-1": 6, "speed_km_per_s": 1.9, "lifetime_ps": 72, "percent_of_heat": 1.3}, {"branch": 3, "at": "q = (0, 1/13, 0)", "equivalent_wavevectors": 2, "frequency_cm-1": 12, "speed_km_per_s": 2.5, "lifetime_ps": 33, "percent_of_heat": 1.1}, {"branch": 3, "at": "q = (1/13, 0, 0)", "equivalent_wavevectors": 2, "frequency_cm-1": 11, "speed_km_per_s": 2.4, "lifetime_ps": 34, "percent_of_heat": 1.0}, {"branch": 3, "at": "q = (0, 1/13, −1/11)", "equivalent_wavevectors": 2, "frequency_cm-1": 13, "speed_km_per_s": 2.5, "lifetime_ps": 30, "percent_of_heat": 0.9}, {"branch": 2, "at": "q = (0, 1/13, 0)", "equivalent_wavevectors": 2, "frequency_cm-1": 7, "speed_km_per_s": 1.7, "lifetime_ps": 56, "percent_of_heat": 0.8}, {"branch": 3, "at": "q = (1/13, 0, −1/11)", "equivalent_wavevectors": 2, "frequency_cm-1": 15, "speed_km_per_s": 2.7, "lifetime_ps": 19, "percent_of_heat": 0.7}], "heat_capacity_weighted_anharmonic_linewidth_percent_of_frequency": 3.3, "that_linewidth_without_four_phonon_scattering_percent": 1.5, "cubic_forces_at_classical_thermal_displacements_percent_of_harmonic": 23, "four_phonon_percent_of_heat_carrying_phonons_scattering": 19, "tunnelling_percent_of_conductivity": 6}, "structure": {"cell": {"a": 5.954, "b": 6.022, "c": 6.995, "alpha": 115.35, "beta": 114.37, "gamma": 89.74}, "sites": [["Cu", "1a", 0, 0, 0], ["Ga", "1a", 0.2424, 0.7493, 0.5073], ["I", "1a", 0.3762, 0.3772, 0.2516], ["I", "1a", 0.6135, 0.129, 0.7582], ["I", "1a", 0.8628, 0.8644, 0.246], ["Br", "1a", 0.1309, 0.644, 0.7527]], "relaxed_in": "r²SCAN+rVV10", "starting_structure": "a calculated one from the Open Quantum Materials Database"}, "ground_state": {"method": "r²SCAN+rVV10", "program": "dft", "energy_above_hull_meV_per_atom": 4, "magnetic_order": "none"}, "notes_on_the_results": {"notes": ["The direction of the lowest principal value lies 23° from b.", "The conductivity would be 29% higher without four-phonon scattering, and unchanged in the relaxation-time approximation.", "Our own correction for the longest sound waves, which phono3py's mesh samples poorly, gives 8% of the conductivity.", "The grains' walls are taken to scatter every phonon. The conductivity in grains includes 0.05 W/(m K) of tunnelling, which was calculated again with the walls' scattering added to the modes' widths. The values by axis within one grain include tunnelling.", "Tunnelling isn't calculated again for the mean values without four-phonon scattering and with one isotope of each element, but is held at 0.05 W/(m K).", "By the fitted force constants, the lowest optical mode at Γ is 41 cm⁻¹, with 82% of its kinetic energy on I (38% on I3 and 36% on I1) and 10% on Cu; and the lowest mode of the waves that double the cell, at q = (0, 1/2, 1/2), is 23 cm⁻¹, with 57% of its kinetic energy on I (28% on I1 and 24% on I2), 17% on Br, 14% on Cu and 12% on Ga. Under 40 cm⁻¹ the fit can be off by tens of cm⁻¹, and can hide a weak instability. A mode can be low because its atoms are heavy, so these shares needn't show which atom is held most loosely.", "A separate calculation of its harmonic spectrum, by frozen waves, found no imaginary mode at its own wavevectors."]}, "run_times": {"this_property": ["Drawing of randomly displaced supercells: 1 s on 4 vCPUs (AMD EPYC).", "r²SCAN+rVV10 single point, 294 runs: from 5 s (18 atoms, 4 k-points) to 15 s (24 atoms, 2×2×2 k-mesh) on 4 vCPUs (AMD EPYC), summing to 44 min.", "r²SCAN+rVV10 single point, 6 runs (30 atoms): from 6 s (9 k-points) to 12 s (2×2×2 k-mesh) on 16 vCPUs, summing to 53 s.", "r²SCAN DFPT permittivity and Born charges with their ground state (6 atoms, 96 k-points, further k-points of its own for the field's response): 17 s on 16 vCPUs (AMD EPYC).", "phono3py and FourPhonon, phonon Boltzmann transport with three-phonon scattering and randomly sampled four-phonon processes, after a fit of force constants to given forces (6 atoms, 1,859 three-phonon q-points): 7.7 min on 16 vCPUs (Intel Xeon).", "Together these used 5.3 vCPU-hours."]}}